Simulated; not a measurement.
{"formula": "TbPO4", "space_group": "P2_1/c", "property": "relaxed structure and formation energy", "method": {"name": "r²SCAN", "program": "our DFT code", "known_error": "On compounds of trivalent lanthanides with 4f in the core in our tests, it missed measured volumes by 1.5% and five formation enthalpies by 0.1 eV per atom on average. Its competing phases and elements may have used any of our builds. Put on one zero, their energies agreed within 0.13 meV per atom in nine of ten, but about one magnetic run in fifty ended in another state."}, "notes": ["A learned potential took the relaxation's first steps, and DFT finished it. No distortion of lower symmetry was looked for, except any that an order of spins or orbitals brings, so the crystal may be unstable against one.", "The hull is built from a list of measured and predicted phases of these elements, in the same method. Most of those were relaxed by a learned potential and then loosely by DFT, which in a few left the potential's cell as it was.", "A label such as O1 counts that element's sites, in the structure's order.", "A real form can lie above another if it is made at high pressure or temperature. DFT can also misrank two forms, as r²SCAN puts rutile above anatase, and hcp Co above bcc.", "Tb is calculated as trivalent, with its 4f electrons held in the core, so their moment and levels are left out. Its PAW file is pslibrary's, regenerated with an added f projector that was set by agreement with VASP.", "Holding 4f in the core leaves false steps in formation energy from one lanthanide to the next. In our tests against measurement, and relative to La₂O₃, the sesquioxides in plain r²SCAN are bound too weakly by 0.4 eV for each Pr, 0.25 for Nd and 0.1 for Sm, and too strongly by up to 0.1 for Tb to Er and 0.2 for Tm. Gd's and Lu's, with 4f in the valence, are 0.15 and 0.2 too weak on that scale. The steps are smaller in alloys. The energy above the hull mostly cancels these steps. A frozen 4f shell overstates the lanthanides' contraction. In our r²SCAN tests against measured cells, insulators' volumes were typically 2% too large with Pr or Nd and 1 to 2% too small with Dy to Tm, against 0.5% too large with Y, La or Lu. Tb's filled 4f level can really lie above the anions' bands, and narrow the gap greatly. Tb₂O₃'s measured optical gap is 3.8 eV (quoted by Gillen et al., arXiv:1208.0503), while in our test HSE06 gave 5.1 with Tb's 4f shell frozen.", "The gap in r²SCAN is usually too narrow, unless a real 4f level lies inside it."], "structure": {"cell": {"a": 6.286, "b": 6.796, "c": 7.929, "beta": 126.08}, "sites": [["Tb", "4e", 0.1871, 0.1533, 0.282], ["P", "4e", 0.3111, 0.6607, 0.1982], ["O", "4e", 0.1196, 0.6626, 0.6154], ["O", "4e", 0.1826, 0.5016, 0.2487], ["O", "4e", 0.344, 0.6001, 0.0279], ["O", "4e", 0.4056, 0.2092, 0.1188]], "relaxed_in": "r²SCAN", "before_relaxation": {"source": "a calculated one from the Materials Project", "space_group": "P2_1/c", "cell": {"a": 6.269, "b": 6.763, "c": 7.889, "beta": 126.06}, "sites": [["Tb", "4e", 0.1876, 0.153, 0.2824], ["P", "4e", 0.3111, 0.6606, 0.1984], ["O", "4e", 0.1203, 0.6623, 0.6155], ["O", "4e", 0.1818, 0.5014, 0.2485], ["O", "4e", 0.3444, 0.5995, 0.0282], ["O", "4e", 0.4057, 0.2087, 0.1182]]}}, "values": {"formation_energy_eV_per_atom": -3.285, "energy_above_hull_meV_per_atom": 29, "band_gap_eV": 6.59, "gap_is_direct": false, "least_direct_gap_eV": 6.62, "density_g_per_cm3": 6.16, "volume_Å3_per_atom": 11.41, "magnetic_order_without_4f_moments": "none", "dimensions_of_bonding": 3, "is_polar": false, "nearest_neighbours_Å": {"P–O": 1.53, "Tb–O": 2.34}, "neighbours": {"Tb": "9 O at 2.34 to 2.79 Å [1 more O at 3.21 Å]", "P": "4 O (1 at 1.53, 2 at 1.54 and 1 at 1.55 Å)", "O1": "1 P at 1.55 Å and 3 Tb (1 at 2.42, 1 at 2.55 and 1 at 2.79 Å)", "O2": "1 P at 1.54 Å and 2 Tb at 2.38 and 2.42 Å", "O3": "1 P at 1.54 Å and 2 Tb at 2.34 and 2.42 Å", "O4": "1 P at 1.53 Å and 2 Tb at 2.36 and 2.41 Å"}, "shortest_distances_of_other_pairs_Å": {"Tb–P": 3.06, "Tb–Tb": 3.97}, "lowest_mixture_of_other_formulas": [{"formula": "Tb2P4O13", "space_group": "C222_1", "share_of_atoms": 0.792, "formation_energy_eV_per_atom": -2.911, "structure_is_by_analogy": true}, {"formula": "Tb2O3", "space_group": "Ia-3", "share_of_atoms": 0.208, "formation_energy_eV_per_atom": -3.871, "structure_is_from": "the Materials Project"}], "energy_above_that_mixture_meV_per_atom": -174}, "measured": ["Measured on TbPO4 (I41/amd): formation enthalpy -1969 kJ/mol (powder, 298.15 K, oxide-melt solution calorimetry).", "Measured on TbPO4 (I41/amd): volume 12.19 Å³/atom (diffraction).", "Measured on TbPO4 (I41/amd): volume 12.18 Å³/atom (diffraction).", "Measured on TbPO4 (I41/amd): volume 12.13 Å³/atom (diffraction)."], "notes_on_the_results": {"notes": ["Through its 9 O, Tb shares edges with 6 Tb and 2 P, and corners with 5 P. Through its 4 O, P shares edges with 2 Tb, and corners with 5 Tb.", "The formation energy is relative to hcp Tb (taken without spin, though weak 5d moments would lower that metal by about 20 meV per atom in r²SCAN with 4f frozen), black P (measured enthalpies usually start from red P or else from white P, which lies higher) and O₂ molecules.", "The crystal lies 29 meV per atom above another structure of this formula, a measured one (COD 9001655) in space group I4_1/amd. That structure has a formation energy of −3.314 eV per atom and 12.1 Å³ per atom, and is listed with 12 atoms in its primitive cell. On its own mesh of k-points, that structure's gap is 6.7 eV in r²SCAN.", "The relaxed crystal is itself among the listed phases, one from the Materials Project, and the Materials Project or the COD lists a sample in its space group.", "No moments survive from a start with parallel spins.", "The band gap is indirect, from the zone-boundary point k = (0.5, 0, 0) to Γ. The least direct gap lies at Γ. Here k is in the reciprocal axes of the conventional cell."]}, "run_times": {"relaxation_and_ground_state": ["The learned potential PET-OMat, first guess at the structure, which DFT may not use (24 atoms): 7 s on 4 vCPUs (AMD EPYC).", "Our DFT code, r²SCAN single point, 2 runs (24 atoms): 15 s (36 k-points, spin-polarised) and 19 s (144 k-points) on 4 vCPUs.", "Our DFT code, r²SCAN relaxation (24 atoms, 36 k-points, 5 steps): 36 s on 4 vCPUs (Intel Xeon Platinum 8259CL).", "Our DFT code, r²SCAN single point with band energies, 2 runs (24 atoms, 36 k-points): 18 s (bands at 85 k-points) and 22 s (bands at 10 k-points) on 4 vCPUs.", "Together these used 7.8 vCPU-minutes."]}}